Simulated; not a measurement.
{"formula": "Co2Pd", "space_group": "P-3m1", "property": "relaxed structure and formation energy", "method": {"name": "r²SCAN", "program": "dft", "known_error": "On magnetic metals in our tests, it missed measured formation enthalpies by 0.08 eV per atom and volumes by 2% on average. Its competing phases and elements may have used any of our builds. Put on one zero, their energies agreed within 0.13 meV per atom in nine of ten, but about one magnetic run in fifty ended in another state."}, "notes": ["A learned potential took the relaxation's first steps, and DFT finished it. No distortion of lower symmetry was looked for, except any that an order of spins or orbitals brings, so the crystal may be unstable against one.", "The hull is built from a list of measured and predicted phases of these elements, in the same method. Most of those were relaxed by a learned potential and then loosely by DFT, which in a few left the potential's cell as it was.", "In our tests the cohesive energies of 22 transition metals missed by 0.4 eV per atom on average, and a compound carries its elements' errors in proportion.", "The states at the Fermi level are averaged over about 0.1 eV.", "The formation energy is relative to ferromagnetic fcc Co (lower in r²SCAN than its usual form) and fcc Pd (ferromagnetic in r²SCAN, unlike the real metal; the moments lower that metal by about 10 meV per Pd atom).", "The relaxed crystal is itself among the listed phases, one from the Materials Project.", "r²SCAN puts the magnetic metals Cr, Fe and Co too low in energy beside many of their compounds, so one that has been made can seem unstable, most of all where that element is among its competing phases. In our tests, the formation energies of CoSb, Co₂P, Zr₂Co, HfCo₂, FeGe, FeSi and Cr₃Si lay about 0.1 to 0.2 eV per atom above measured ones, but those of Pt's alloys with Cr or Fe (CrPt₃, FePt, FePt₃ and Fe₃Pt) lay about as far below.", "r²SCAN can give a metal moments that are too large, or that the real one lacks, and can choose the wrong order."], "values": {"formation_energy_eV_per_atom": 0.095, "energy_above_hull_meV_per_atom": 107, "cohesive_energy_eV_per_atom": 4.42, "band_gap_eV": 0.0, "states_at_fermi_level_per_eV_per_atom": 0.79, "unenhanced_sommerfeld_coefficient_mJ_per_K2_per_mol_of_atoms": 1.87, "density_g_per_cm3": 10.08, "volume_Å3_per_atom": 12.32, "magnetic_order": "ferromagnetic", "kind_of_order_is_decided_in_this_method": true, "net_moment_μB_per_formula_unit": 4.04, "dimensions_of_bonding": 3, "is_polar": false, "nearest_neighbours_Å": {"Co–Co": 2.41, "Pd–Pd": 2.61}, "neighbours": {"Co": "9 Co (3 at 2.41 and 6 at 2.61 Å) and 3 Pd at 2.66 Å [cuboctahedron]", "Pd": "6 Pd at 2.61 Å and 6 Co at 2.66 Å [cuboctahedron]"}, "lowest_mixture_of_other_formulas": [{"formula": "CoPd2", "space_group": "I4/mmm", "share_of_atoms": 0.5, "formation_energy_eV_per_atom": -0.025, "structure_is_from": "Alexandria"}, {"formula": "Co", "share_of_atoms": 0.5}], "energy_above_that_mixture_meV_per_atom": 107}, "structure": {"cell": {"a": 2.613, "c": 6.252}, "sites": [["Co", "2d", "1/3", "2/3", 0.3495], ["Pd", "1a", 0, 0, 0]], "relaxed_in": "r²SCAN", "before_relaxation": {"source": "a calculated one from the Materials Project", "space_group": "P-3m1", "cell": {"a": 2.638, "c": 6.319}, "sites": [["Co", "2d", "1/3", "2/3", 0.3498], ["Pd", "1a", 0, 0, 0]]}}, "notes_on_the_results": {"notes": ["Another structure of this formula, one from Alexandria in space group I4/mmm, lies 42 meV per atom below the crystal. That structure has a formation energy of 0.052 eV per atom and 12.3 Å³ per atom, and is listed with 3 atoms in its primitive cell. On its own mesh of k-points, that structure's gap is zero in r²SCAN."]}, "run_times": {"relaxation_and_ground_state": ["The learned potential PET-OMat, first guess at the structure, which DFT may not use (3 atoms): 7 s on 4 vCPUs (AMD EPYC).", "r²SCAN single point, 11 runs: from 5 s (3 atoms, 243 k-points, spin-polarised) to 27 s (6 atoms, 1,444 k-points, spin-polarised) on 4 vCPUs (AMD EPYC), summing to 2.0 min.", "r²SCAN single point, 6 runs (spin-polarised, light settings): from 6 s (6 atoms, 972 k-points) to 27 s (12 atoms, 512 k-points) on 16 vCPUs, summing to 91 s.", "r²SCAN relaxation (3 atoms, 1,125 k-points, spin-polarised, 6 steps): 16 s on 4 vCPUs (AMD EPYC).", "r²SCAN relaxation, 6 runs (spin-polarised): from 9 s (6 atoms, 576 k-points, 5 steps) to 27 s (12 atoms, 240 k-points, 8 steps) on 16 vCPUs, summing to 92 s.", "r²SCAN single point with band energies (3 atoms, 6,561 k-points, bands at 639 k-points, spin-polarised): 10 s on 16 vCPUs (AMD EPYC).", "Together these used 61 vCPU-minutes."]}}